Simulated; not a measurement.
{"material": "amorphous SiO₂/largely crystalline HfO₂ with an oxide layer of 50% Nb and 50% Y", "family": "dipole layers between amorphous silica and largely crystalline hafnia", "design": {"dopant": "Nb", "codopant": "Y", "share": 50}, "added_cations_1e14_per_cm2": {"Nb": 3.63, "Y": 3.63}, "method": "Learned potentials made this structure. NEP89 quenched the two films, and PET-MAD relaxed them, and then, with every mass set to 25 u, melted the middle of the stack at 5000 K, held it at 3200 K for 4.5 ps, cooled it to 1400 K in 9 ps and then to 100 K, and relaxed it. r²SCAN at 500 eV (PAW, Γ point, dipole correction) then relaxed it for up to 12 steps, towards 0.12 eV/Å. Atoms tagged 0 stayed where the potentials put them, and those tagged 2 moved as one body. The undoped stacks' and crystalline oxides' values were calculated beforehand in the DFT code, with the same PAW files. A threshold shift is the vacuum step of a blank, which is the same stack with a layer of HfO₂, less this stack's.", "check_against_measurements": "This method missed its check: for six elements, differences between mean shifts were 0.32 V off, where 0.25 was allowed and predicting no change gives 0.44. That supports a large change's direction, and not its size. The other quantities are unchecked. No measured shift was compared for Nb. Measured with Y alone, in other stacks: −0.14 V for 0.1 nm of its oxide, and −0.22 V for 0.7 nm (Zheng et al., IEEE Transactions on Electron Devices, 2022).", "limits": "There is no silicon channel, gate metal or fixed charge, and the layer was put at the interface by hand. The potentials have no explicit long-range electrostatics. PET-MAD's energies favour large dipoles more than r²SCAN's do, so it probably exaggerates differences between layers. The slab's free faces can set its gap. The melt's height is fixed by an assumed volume for each oxide, which the added thickness mostly repeats.", "note": "This is one small glass. Its step scatters from glass to glass by 0.6 to 1.2 V, depending on the layer, so only the mean of many is a prediction. A state's shares are as the DFT code divides it among the atoms, and another division would give other shares.", "zero_of_the_shifts": "The blank only adds HfO₂ to HfO₂, which should shift nothing, yet its vacuum step lies 0.26 ± 0.05 V from that of the stack with no layer, for an unknown cause. So the zero of these shifts is unsure by about that much, and those from the blank were mostly more negative than the measured ones. This layer's mean shift is negative from the blank and positive from the stack with no layer, so the calculation doesn't show which way it moves a threshold.", "threshold_shift_of_all_cells_V": {"mean": -0.158, "standard_error": 0.061, "cells": 126, "mean_from_the_stack_with_no_layer": 0.104}, "r2SCAN": {"vacuum_step_hafnia_less_silica_eV": -0.031, "slab_gap_eV": 3.366, "highest_filled_state_shares": {"Si": 0.0, "O": 0.96, "Hf": 0.04, "Y": 0.0, "Nb": 0.0}, "lowest_empty_state_shares": {"Si": 0.03, "O": 0.35, "Hf": 0.0, "Y": 0.02, "Nb": 0.61}, "threshold_shift_V": -0.365, "largest_force_left_eV_per_angstrom": 0.1, "dopants": {"Nb": {"effective_coordination_number": 4.65, "oxygen_bond_angstrom": 1.919, "share_of_its_oxygens_on_Si": 0.24, "share_of_its_oxygens_on_Hf": 0.57}, "Y": {"effective_coordination_number": 5.2, "oxygen_bond_angstrom": 2.257, "share_of_its_oxygens_on_Si": 0.42, "share_of_its_oxygens_on_Hf": 0.42}}, "Si_O_Si_bridges": 42, "oxygens_on_one_Si": 12, "O_O_bonds": 0}, "structure_from_the_learned_potentials": {"cell_angstrom": [10.5, 10.5, 31.0], "elements": "Si O O Si Si Si Si O O Si Si O Si O O O O O O Si O O Si O O O O Si O Si O Si O O O O O O Si O O O Si O Si O Si Si O Si O Si Si O O Si O O O O O O O Si O Si O O O O O O O O O O Hf O O O O O O Hf Hf O Hf Hf Hf Hf O Hf O O Hf Hf Hf O O O O O O Hf Hf O O O O O O O Hf O O Hf O O O O O Hf O Hf O O O O O O O Hf O Hf O Hf Hf O O O Hf O Hf Hf O O O O O Y Y O O Nb O O O Y O O Nb O Nb O Nb O O Y", "tags": "111001111100101010001101100110101000101010111000011100101001101101110101111211211211111112111211211121221121112122111221211122121221121121112211111111111111111111111111", "positions_angstrom": [[1.061, 9.156, 12.987], [5.887, 5.073, 14.599], [3.793, 7.371, 10.917], [3.596, 3.694, 6.882], [5.059, 10.08, 8.702], [5.231, 9.272, 14.111], [3.17, 6.075, 11.666], [6.394, 3.173, 10.822], [2.087, 9.267, 11.704], [3.625, 8.92, 11.315], [6.963, 6.134, 8.47], [6.933, 4.547, 8.76], [9.804, 0.465, 11.504], [4.485, 0.013, 5.492], [5.532, 7.714, 14.413], [4.47, 0.942, 8.006], [0.134, 1.797, 11.913], [0.477, 1.61, 8.149], [4.698, 9.013, 7.554], [1.615, 8.083, 7.341], [3.854, 5.983, 13.184], [10.275, 5.875, 9.632], [4.222, 6.594, 6.835], [8.76, 6.441, 11.622], [8.832, 3.947, 10.468], [10.227, 4.294, 7.492], [6.672, 10.283, 8.869], [7.079, 10.206, 12.202], [1.492, 3.18, 13.721], [5.058, 1.201, 6.489], [9.957, 6.69, 18.062], [3.952, 9.093, 6.091], [9.989, 0.08, 9.962], [4.401, 7.62, 5.554], [2.312, 8.982, 6.132], [0.42, 6.954, 7.269], [1.638, 6.118, 11.98], [8.428, 6.353, 7.767], [3.03, 3.687, 9.724], [5.656, 6.439, 7.578], [10.163, 9.663, 12.368], [4.059, 3.789, 8.43], [0.049, 2.996, 13.02], [3.586, 4.773, 10.775], [7.554, 3.418, 9.692], [4.502, 2.638, 6.038], [7.608, 0.792, 7.97], [0.862, 3.185, 7.966], [8.03, 2.126, 8.841], [7.331, 7.148, 11.357], [4.391, 9.288, 12.691], [9.662, 5.236, 11.017], [9.959, 5.845, 8.008], [2.048, 3.235, 6.866], [7.362, 8.745, 11.601], [10.395, 0.1, 8.403], [6.884, 7.004, 9.812], [1.39, 3.783, 9.393], [3.802, 5.15, 6.234], [4.192, 9.738, 10.028], [5.861, 0.516, 11.438], [8.996, 0.065, 7.541], [1.722, 6.929, 16.083], [5.426, 6.257, 13.675], [0.916, 9.347, 8.142], [9.363, 2.222, 15.702], [3.4, 2.256, 10.456], [6.252, 6.4, 12.281], [6.688, 1.162, 6.654], [10.291, 4.477, 12.345], [2.917, 7.122, 7.75], [8.992, 4.706, 19.407], [3.828, 0.049, 21.548], [3.896, 2.248, 18.415], [8.934, 10.219, 20.979], [6.771, 0.397, 25.508], [8.068, 2.81, 19.395], [9.735, 2.235, 20.432], [8.701, 6.173, 23.868], [1.336, 3.942, 20.944], [4.599, 7.904, 19.334], [9.965, 4.133, 23.127], [2.984, 1.338, 16.345], [8.701, 6.858, 19.694], [0.792, 5.056, 19.322], [8.984, 8.628, 15.939], [3.185, 1.016, 19.907], [5.27, 7.044, 21.013], [0.249, 2.511, 22.128], [5.299, 5.973, 24.378], [8.986, 7.606, 21.667], [5.625, 2.404, 22.568], [0.126, 6.37, 20.63], [3.612, 9.564, 24.336], [6.889, 10.47, 20.558], [10.371, 6.068, 22.597], [7.638, 7.751, 23.162], [4.122, 2.741, 21.105], [7.466, 6.002, 17.022], [6.7, 6.372, 19.722], [6.683, 4.974, 25.352], [1.355, 1.669, 18.836], [0.403, 7.674, 23.632], [5.531, 10.016, 24.318], [2.522, 8.324, 19.938], [6.479, 8.641, 21.541], [7.445, 2.84, 23.418], [6.246, 6.234, 22.632], [9.895, 5.622, 15.194], [3.375, 7.803, 21.796], [2.023, 2.636, 23.253], [0.754, 9.13, 20.584], [2.775, 0.708, 23.08], [6.097, 8.044, 24.488], [10.208, 9.852, 17.838], [5.975, 7.377, 17.859], [4.119, 5.306, 20.808], [6.416, 0.429, 22.701], [4.657, 4.26, 23.355], [8.243, 0.847, 18.781], [3.545, 6.704, 24.88], [2.948, 4.25, 22.252], [4.901, 5.359, 17.793], [1.93, 2.781, 17.275], [8.58, 9.43, 23.779], [9.924, 0.965, 23.223], [7.836, 8.458, 18.729], [8.936, 2.56, 25.457], [0.339, 4.256, 17.514], [1.872, 5.799, 22.845], [4.492, 1.45, 23.904], [10.382, 0.353, 19.587], [6.886, 2.085, 20.869], [8.213, 1.089, 24.338], [1.452, 10.2, 14.198], [10.197, 9.467, 22.488], [8.337, 4.216, 24.553], [2.048, 6.765, 18.781], [1.479, 1.042, 21.281], [6.389, 3.528, 18.646], [2.495, 7.832, 23.636], [1.49, 9.763, 23.384], [4.822, 0.53, 17.11], [4.565, 3.974, 19.296], [9.377, 2.65, 14.115], [8.515, 3.408, 16.556], [4.385, 10.132, 15.16], [8.554, 0.84, 15.974], [5.386, 0.282, 19.231], [6.246, 4.002, 16.386], [1.411, 5.651, 14.132], [4.515, 2.34, 13.173], [0.393, 2.032, 16.149], [9.292, 5.35, 16.844], [5.826, 1.895, 16.347], [2.785, 9.893, 18.802], [4.244, 7.433, 16.752], [0.668, 8.812, 15.946], [2.635, 4.398, 18.553], [0.844, 7.831, 13.85], [3.03, 6.046, 17.128], [6.636, 10.046, 13.743], [8.276, 9.801, 17.111], [6.325, 9.39, 16.989], [5.0, 2.139, 11.479], [2.787, 4.525, 15.979], [8.262, 0.746, 11.894], [2.798, 1.378, 14.289]]}, "structure_after_r2SCAN": {"cell_angstrom": [10.5, 10.5, 31.0], "elements": "Si O O Si Si Si Si O O Si Si O Si O O O O O O Si O O Si O O O O Si O Si O Si O O O O O O Si O O O Si O Si O Si Si O Si O Si Si O O Si O O O O O O O Si O Si O O O O O O O O O O Hf O O O O O O Hf Hf O Hf Hf Hf Hf O Hf O O Hf Hf Hf O O O O O O Hf Hf O O O O O O O Hf O O Hf O O O O O Hf O Hf O O O O O O O Hf O Hf O Hf Hf O O O Hf O Hf Hf O O O O O Y Y O O Nb O O O Y O O Nb O Nb O Nb O O Y", "tags": "111001111100101010001101100110101000101010111000011100101001101101110101111211211211111112111211211121221121112122111221211122121221121121112211111111111111111111111111", "positions_angstrom": [[1.174, 9.219, 13.041], [6.147, 5.174, 14.629], [3.959, 7.408, 10.964], [3.596, 3.694, 6.882], [5.059, 10.08, 8.702], [5.348, 9.345, 14.121], [3.335, 6.094, 11.678], [6.43, 3.198, 10.848], [2.162, 9.263, 11.726], [3.707, 8.95, 11.362], [6.963, 6.134, 8.47], [6.933, 4.547, 8.76], [9.902, 0.537, 11.515], [4.485, 0.013, 5.492], [5.644, 7.774, 14.372], [4.47, 0.942, 8.006], [0.235, 1.882, 11.88], [0.477, 1.61, 8.149], [4.698, 9.013, 7.554], [1.615, 8.083, 7.341], [4.057, 5.943, 13.178], [10.344, 5.904, 9.599], [4.222, 6.594, 6.835], [8.85, 6.53, 11.547], [8.854, 4.002, 10.42], [10.227, 4.294, 7.492], [6.672, 10.283, 8.869], [7.167, 10.268, 12.166], [1.716, 3.349, 13.555], [5.058, 1.201, 6.489], [10.411, 6.936, 18.027], [3.952, 9.093, 6.091], [10.047, 0.087, 9.979], [4.401, 7.62, 5.554], [2.312, 8.982, 6.132], [0.42, 6.954, 7.269], [1.819, 6.194, 12.035], [8.428, 6.353, 7.767], [3.036, 3.688, 9.732], [5.656, 6.439, 7.578], [10.288, 9.789, 12.445], [4.059, 3.789, 8.43], [0.243, 3.131, 12.938], [3.641, 4.791, 10.744], [7.565, 3.427, 9.698], [4.502, 2.638, 6.038], [7.608, 0.792, 7.97], [0.862, 3.185, 7.966], [8.03, 2.126, 8.841], [7.414, 7.22, 11.311], [4.454, 9.375, 12.732], [9.698, 5.283, 10.964], [9.959, 5.845, 8.008], [2.048, 3.235, 6.866], [7.448, 8.816, 11.536], [10.395, 0.1, 8.403], [6.904, 7.034, 9.79], [1.39, 3.783, 9.393], [3.802, 5.15, 6.234], [4.219, 9.76, 10.043], [5.928, 0.551, 11.409], [8.996, 0.065, 7.541], [2.211, 7.073, 16.007], [5.61, 6.304, 13.676], [0.916, 9.347, 8.142], [9.834, 2.414, 15.711], [3.414, 2.27, 10.472], [6.395, 6.444, 12.267], [6.688, 1.162, 6.654], [10.389, 4.558, 12.24], [2.917, 7.122, 7.75], [9.446, 4.991, 19.392], [4.358, 0.328, 21.561], [4.359, 2.514, 18.43], [9.431, 10.494, 20.992], [7.281, 0.678, 25.511], [8.561, 3.044, 19.372], [10.244, 2.514, 20.406], [9.211, 6.454, 23.87], [1.842, 4.218, 20.956], [5.078, 8.129, 19.334], [10.475, 4.414, 23.129], [3.457, 1.616, 16.357], [9.182, 7.125, 19.709], [1.281, 5.309, 19.343], [9.284, 8.775, 16.0], [3.68, 1.275, 19.932], [5.764, 7.312, 21.03], [0.752, 2.783, 22.121], [5.809, 6.254, 24.38], [9.481, 7.883, 21.665], [6.135, 2.688, 22.576], [0.616, 6.641, 20.624], [4.122, 9.846, 24.338], [7.377, 10.735, 20.576], [10.878, 6.349, 22.605], [8.148, 8.032, 23.164], [4.625, 3.004, 21.109], [7.884, 6.169, 17.025], [7.178, 6.622, 19.729], [7.194, 5.256, 25.354], [1.83, 1.849, 18.827], [0.914, 7.955, 23.634], [6.041, 10.297, 24.32], [3.031, 8.576, 19.911], [6.964, 8.915, 21.549], [7.955, 3.121, 23.421], [6.744, 6.516, 22.633], [10.275, 5.712, 15.266], [3.871, 8.079, 21.787], [2.533, 2.917, 23.255], [1.271, 9.416, 20.567], [3.286, 0.989, 23.083], [6.607, 8.325, 24.49], [10.644, 10.025, 17.839], [6.429, 7.569, 17.867], [4.617, 5.57, 20.813], [6.927, 0.71, 22.703], [5.167, 4.541, 23.357], [8.731, 1.08, 18.78], [4.055, 6.986, 24.882], [3.45, 4.525, 22.277], [5.353, 5.53, 17.741], [2.425, 3.031, 17.318], [9.09, 9.712, 23.782], [10.434, 1.246, 23.226], [8.299, 8.712, 18.76], [9.446, 2.841, 25.46], [0.789, 4.437, 17.589], [2.382, 6.08, 22.848], [5.002, 1.732, 23.907], [10.843, 0.581, 19.553], [7.4, 2.364, 20.874], [8.724, 1.37, 24.341], [1.638, 10.249, 14.247], [10.712, 9.755, 22.501], [8.848, 4.497, 24.555], [2.517, 7.027, 18.745], [2.0, 1.327, 21.3], [6.872, 3.773, 18.663], [3.005, 8.113, 23.638], [2.0, 10.044, 23.386], [5.227, 0.687, 17.116], [5.054, 4.225, 19.317], [9.669, 2.829, 14.138], [8.994, 3.539, 16.651], [4.614, 10.197, 15.252], [9.086, 1.01, 15.994], [5.89, 0.537, 19.234], [6.675, 4.122, 16.392], [1.736, 5.747, 14.168], [4.575, 2.335, 13.189], [0.921, 2.3, 16.027], [9.695, 5.514, 16.93], [6.333, 1.994, 16.388], [3.346, 10.143, 18.798], [4.683, 7.64, 16.802], [0.955, 8.832, 16.005], [3.112, 4.656, 18.587], [0.959, 7.892, 13.896], [3.488, 6.241, 17.119], [6.753, 10.094, 13.707], [8.664, 10.02, 17.141], [6.733, 9.565, 17.009], [5.026, 2.154, 11.489], [3.198, 4.666, 16.005], [8.351, 0.813, 11.877], [2.828, 1.544, 14.395]]}, "run_times": ["melt and quench of 2 cells with the learned potential PET-MAD, 64 runs (168 atoms): 2,430 to 6,181 s each on 4 vCPUs (AMD EPYC, Intel Xeon).", "r²SCAN relaxation, 128 runs (168 atoms): 105 to 1,023 s each on 16 vCPUs (AMD EPYC, Intel Xeon).", "HSE06 single point, 4 runs (168 atoms): 433 to 1,474 s each on 16 vCPUs (AMD EPYC, Intel Xeon)."]}